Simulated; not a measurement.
{"formula": "Na2MgCdF6", "space_group": "P2_1/c", "property": "Bader charges", "method": {"name": "r²SCAN, with Bader's analysis of the density", "program": "our DFT code", "known_error": "In our tests on over 100 crystals, our DFT code's and VASP's mean charges of an element differed by 0.01 e in the median, and by about 0.3 e at most, in perchlorates, where our DFT code's match a calculation with all the electrons."}, "notes": ["A Bader charge is not an oxidation state: in a salt it's usually smaller, and in an alloy it also counts how the atoms share the space.", "Our own script averages the atoms' charges, and gives any maximum of the density on a bond between two like atoms of a non-metal or metalloid to those atoms.", "The remaining notes are on the crystal's structure and ground state.", "The gap of a halide in r²SCAN is typically 25 to 35% too narrow, by our tests."], "structure": {"cell": {"a": 5.477, "b": 5.731, "c": 9.62, "beta": 124.52}, "sites": [["Na", "4e", 0.2332, 0.0609, 0.7517], ["Mg", "2a", 0, 0, 0], ["Cd", "2d", 0.5, 0, 0.5], ["F", "4e", 0.1039, 0.2107, 0.4296], ["F", "4e", 0.2334, 0.6813, 0.44], ["F", "4e", 0.3565, 0.0565, 0.2337]], "relaxed_in": "r²SCAN", "starting_structure": "a calculated one from the Alexandria database"}, "values": {"mean_charges_e": {"Na": 0.91, "Mg": 1.79, "Cd": 1.49, "F": -0.85}, "mean_basin_volumes_Å3": {"Na": 8.3, "Mg": 4.4, "Cd": 14.1, "F": 14.9}}, "ground_state": {"method": "r²SCAN", "program": "our DFT code", "energy_above_hull_meV_per_atom": 20, "magnetic_order": "none"}, "run_times": {"this_property": ["Our DFT code, r²SCAN single point with Bader charges (20 atoms, 150 k-points): 16 s on 16 vCPUs (Intel Xeon)."]}}